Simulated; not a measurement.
{"material": "P6₃/mmc Ru(10-11) on Cmcm ZrSi₂(010)", "family": "joints between two conductors", "design": {"substrate": "ZrSi2", "film": "Ru", "fit": 1}, "method": "One abrupt interface between two stoichiometric slabs in vacuum, at 0 K, with the film strained to the substrate. Indices are on the axes of each space group's standard setting. Each crystal was relaxed beforehand in r²SCAN+rVV10 in VASP. The learned potential PET-MAD ranked its faces and endings, and with D3 chose the arrangement, and but for magnetic metals and some other magnets set the film's thinning and inner displacements and each slab's far face, which DFT holds as they are. r²SCAN+rVV10 in our DFT code (PAW, 480 eV, dipole correction) relaxed up to 6 Å on each side of the interface, and the same atoms of each slab alone, for up to three pairs of endings. The values are those of the pair with the highest work of separation less the cost of its two cuts, which is the potential's less what the bare slabs gain in DFT.", "check_against_measurements": {"summary": "The works were compared with published values for 30 pairs. The 6 pairs of solid elements, whose values rest on estimated surface energies, were 0.27 J/m² off (root mean square), but the 24 of a metal on a carbide, nitride or boride, mostly measured as liquid drops and then raised by 28% (the median by which the solid metals' calculated surface energies exceed their liquids' measured surface tensions), were 1.3 J/m² too high on average, and their differences hardly beat predicting none (1.15 against 1.26 J/m²). The work functions of 41 faces, nearly all of elements, were 0.31 eV off, and 0.11 eV too low on average. Works between other compounds, and the distance, are unchecked. About a fifth of the library was added after this comparison: most of its magnets, ordered alloys and semimetals, every crystal of over 24 atoms, and those with Pr, Nd or a noble gas.", "properties": {"work of separation": {"bar": "missed, with an error in a change of 1.18 J/m², against a bar of 0.45 and 1.44 for predicting no change", "least_change_taken_as_resolved": "1.45 J/m²"}, "contact potential": {"bar": "missed, with an error in a change of 0.41 eV, against a bar of 0.30 and 0.82 for predicting no change", "least_change_taken_as_resolved": "0.45 eV"}}}, "warnings": ["Nothing tests how far the two crystals would react in time, or whether this interface could be grown. Other faces, endings or oxygen contents can give very different values."], "substrate": {"formula": "ZrSi2", "space_group": "Cmcm", "lattice_lengths_A": [3.682, 14.811, 3.664], "face": "(010)", "cells_in_the_ending": 1, "outer_planes_before_relaxing": "Si₂, Zr at 2.1 Å, Si at 2.9 Å", "on_the_relaxed_bare_face": "each element's outermost atom lies at a depth of 0.0 Å for Si and 2.2 Å for Zr", "bare_work_function_eV": 5.43}, "film": {"formula": "Ru", "space_group": "P6_3/mmc", "lattice_lengths_A": [2.699, 2.699, 4.267], "face": "(10-11)", "cells_in_the_ending": 1, "outer_planes_before_relaxing": "Ru, Ru at 0.3 Å, Ru at 2.1 Å, Ru at 2.4 Å", "note": "The lattice lengths are the unstrained crystal's, and the bare levels the strained film's.", "bare_work_function_eV": 5.02}, "fit": "3 cells of Ru(10-11) on 3 of ZrSi₂(010), with [11-2-3] along [101], in 40.5 Å² and 72 atoms; the film is strained by +4.0% and −1.2% in the plane and −0.7% along its normal", "values": {"work_of_separation_J_per_m2": 5.84, "shortest_distance_across_A": 2.34, "contact_potential_eV": -0.41}, "standard_errors": {}, "definitions": {"work_of_separation_J_per_m2": "The energy to part the interface into two relaxed slabs, with the film still strained.", "shortest_distance_across_A": "The shortest distance between an atom of the substrate and one of the film.", "contact_potential_eV": "The film's work function less the substrate's, on the bare faces that join."}, "search": ["the learned potential PET-MAD, with D3's dispersion, relaxed 30 placings of 3 pairs of endings, and has a work of separation of 5.75 J/m² for this one", "ZrSi₂ ends, before relaxing and in one cell of its face, in Si₂, Zr at 2.1 Å, Si at 2.9 Å", "Ru ends, before relaxing and in one cell of its face, in Ru, Ru at 0.3 Å, Ru at 2.1 Å, Ru at 2.4 Å"], "other_endings": ["in the same DFT with ZrSi₂ ending in Si, Zr at 0.8 Å, Si₂ at 2.9 Å, which ranks 0.49 J/m² behind: contact potential +0.75 eV and work of separation 5.23 J/m², with a bare work function of 4.27 eV for ZrSi₂ and Ru–Si nearest across (its joined cell's furthest atom, of Si, moved 0.39 Å)", "in the same DFT with ZrSi₂ ending in Zr, Si at 0.8 Å, Si at 2.3 Å, which ranks 1.17 J/m² behind: contact potential +0.97 eV and work of separation 4.68 J/m², with a bare work function of 4.05 eV for ZrSi₂ and Ru–Si nearest across (its joined cell's furthest atom, of Si, moved 1.53 Å; less sure, for a rearranged joined cell and a rearranged bare slab)"], "bonding": "shortest distance across 2.34 Å (Ru–Si, the film's atom first); contacts within 1.17 times their covalent radii and 0.7 Å of both atoms' shortest: Ru–Si 46.9 per nm² at 2.34–2.93 Å", "structure": {"cell_A": [[3.664, 3.682, 0.0], [-7.327, 3.682, 0.0], [0.0, 0.0, 38.4]], "symbols": "Zr Si Si Zr Si Si Zr Si Si Zr Si Si Zr Si Si Zr Si Si Zr Si Si Zr Si Si Zr Si Si Zr Si Si Zr Si Si Zr Si Si Ru Ru Ru Ru Ru Ru Ru Ru Ru Ru Ru Ru Ru Ru Ru Ru Ru Ru Ru Ru Ru Ru Ru Ru Ru Ru Ru Ru Ru Ru Ru Ru Ru Ru Ru Ru", "substrate_atoms": 36, "positions_from_the_learned_potential_A": [[-0.92, 3.68, 6.94], [-2.75, 5.52, 7.28], [-0.92, 5.52, 8.97], [-2.75, 3.68, 9.88], [-2.75, 5.52, 11.99], [-0.92, 3.68, 11.99], [-0.92, 5.52, 14.13], [-2.75, 3.68, 14.92], [-4.58, 3.68, 16.46], [-2.74, 5.51, 17.31], [-6.66, 3.75, 19.29], [-0.73, 5.88, 19.27], [-4.58, 3.68, 6.94], [0.91, 1.84, 7.28], [-4.58, 5.52, 8.97], [-6.41, 3.68, 9.88], [0.92, 1.84, 11.99], [-4.58, 3.68, 11.99], [-4.58, 5.52, 14.13], [-6.41, 3.68, 14.92], [2.74, 3.64, 16.46], [0.89, 1.81, 17.22], [0.74, 3.66, 19.2], [-4.7, 5.28, 19.59], [2.74, 3.68, 6.94], [-2.75, 1.84, 7.28], [-0.92, 1.84, 8.97], [0.91, 3.68, 9.88], [-2.75, 1.84, 11.99], [2.75, 3.68, 11.99], [-0.92, 1.84, 14.13], [0.92, 3.68, 14.92], [-0.9, 3.72, 16.44], [-2.72, 1.88, 17.15], [-2.28, 3.74, 19.62], [-1.06, 1.65, 19.31], [-1.87, 1.64, 31.46], [-0.5, 3.98, 31.17], [-0.11, 2.0, 29.53], [1.23, 4.31, 29.21], [-0.75, 3.63, 27.48], [-3.09, 2.26, 27.14], [1.03, 4.02, 25.48], [-1.32, 2.65, 25.12], [-3.31, 1.95, 23.46], [0.47, 3.02, 23.13], [-1.54, 2.32, 21.52], [-0.24, 4.55, 21.17], [-4.31, 2.87, 31.46], [-2.94, 5.21, 31.17], [-2.55, 3.23, 29.53], [-1.21, 5.54, 29.21], [-3.19, 4.85, 27.48], [-5.54, 3.48, 27.14], [-1.43, 5.24, 25.48], [-3.78, 3.87, 25.12], [-5.75, 3.18, 23.38], [-2.0, 4.28, 23.12], [-4.01, 3.5, 21.29], [-2.65, 5.78, 20.89], [-6.76, 4.1, 31.46], [1.94, 2.76, 31.17], [-4.99, 4.46, 29.53], [-3.66, 6.77, 29.21], [1.69, 2.4, 27.48], [-0.65, 1.03, 27.14], [-3.85, 6.47, 25.46], [1.14, 1.4, 25.12], [-0.84, 0.72, 23.47], [-4.41, 5.48, 23.06], [0.92, 1.11, 21.44], [2.28, 3.46, 21.02]], "relaxed_positions_A": [[-0.92, 3.68, 6.94], [-2.75, 5.52, 7.28], [-0.92, 5.52, 8.97], [-2.75, 3.68, 9.88], [-2.75, 5.52, 11.99], [-0.92, 3.68, 11.99], [-0.92, 5.52, 14.13], [-2.75, 3.68, 14.92], [-4.58, 3.7, 16.45], [-2.73, 5.53, 17.33], [-6.58, 3.74, 19.35], [-0.74, 5.83, 19.33], [-4.58, 3.68, 6.94], [0.91, 1.84, 7.28], [-4.58, 5.52, 8.97], [-6.41, 3.68, 9.88], [0.92, 1.84, 11.99], [-4.58, 3.68, 11.99], [-4.58, 5.52, 14.13], [-6.41, 3.68, 14.92], [2.74, 3.65, 16.46], [0.89, 1.8, 17.25], [0.79, 3.66, 19.24], [-4.72, 5.3, 19.62], [2.74, 3.68, 6.94], [-2.75, 1.84, 7.28], [-0.92, 1.84, 8.97], [0.91, 3.68, 9.88], [-2.75, 1.84, 11.99], [2.75, 3.68, 11.99], [-0.92, 1.84, 14.13], [0.92, 3.68, 14.92], [-0.9, 3.72, 16.45], [-2.72, 1.89, 17.19], [-2.35, 3.68, 19.63], [-1.01, 1.63, 19.36], [-1.91, 1.62, 31.53], [-0.54, 3.96, 31.24], [-0.15, 1.98, 29.59], [1.19, 4.29, 29.28], [-0.79, 3.6, 27.55], [-3.14, 2.23, 27.21], [0.99, 4.0, 25.53], [-1.36, 2.62, 25.19], [-3.33, 1.94, 23.5], [0.47, 3.01, 23.18], [-1.58, 2.29, 21.55], [-0.27, 4.52, 21.2], [-4.36, 2.85, 31.53], [-2.99, 5.19, 31.24], [-2.59, 3.21, 29.59], [-1.26, 5.52, 29.28], [-3.23, 4.83, 27.55], [-5.58, 3.46, 27.21], [-1.45, 5.22, 25.53], [-3.81, 3.85, 25.2], [-5.77, 3.17, 23.45], [-2.01, 4.25, 23.17], [-4.04, 3.47, 21.37], [-2.69, 5.73, 20.96], [-6.8, 4.08, 31.53], [1.9, 2.73, 31.24], [-5.03, 4.44, 29.59], [-3.7, 6.74, 29.28], [1.65, 2.38, 27.55], [-0.69, 1.01, 27.21], [-3.88, 6.45, 25.52], [1.11, 1.39, 25.2], [-0.85, 0.71, 23.52], [-4.42, 5.45, 23.13], [0.89, 1.08, 21.51], [2.23, 3.42, 21.11]], "largest_force_eV_per_A": 0.03}, "run_times": ["structure search with the learned potential PET-MAD and D3 (72 atoms): 118 s on 16 vCPUs (Intel Xeon).", "r²SCAN+rVV10 relaxation of a slab in our DFT code, 7 runs (36 to 72 atoms): 25 to 148 s each on 16 vCPUs (AMD EPYC).", "r²SCAN+rVV10 single point of a slab in our DFT code, 7 runs (36 to 72 atoms): 16 to 113 s each on 16 vCPUs (AMD EPYC, Intel Xeon)."]}